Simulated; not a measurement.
{"formula": "Mn9Te8", "space_group": "P1", "property": "relaxed structure and formation energy", "method": {"name": "r²SCAN+rVV10", "program": "dft"}, "notes": ["DFT took every step of the relaxation. No distortion of lower symmetry was looked for, except any that an order of spins or orbitals brings, so the crystal may be unstable against one.", "The values with spin–orbit coupling rest on a further run, with no atom moved and the spins started along c. All the others leave it out.", "The hull is built from a list of measured and predicted phases of these elements, in the same method. Most of those were relaxed by a learned potential and then loosely by DFT, which in a few left the potential's cell as it was.", "In our tests the cohesive energies of 22 transition metals missed by 0.4 eV per atom on average, and a compound carries its elements' errors in proportion.", "A label such as Mn1 counts that element's sites, in the structure's order.", "The formation energy is relative to antiferromagnetic δ-Mn (lower in r²SCAN+rVV10 than its usual form) and trigonal Te.", "Its gap is called direct or indirect in the zone of the magnetic cell, which is twice as large as the crystal's primitive cell and folds its bands.", "r²SCAN+rVV10 can choose the wrong magnetic order, or give one to a crystal that really has none."], "caution": "Some of these results are doubtful; see the notes after them.", "structure": {"cell": {"a": 7.344, "b": 7.672, "c": 8.033, "alpha": 74.57, "beta": 73.95, "gamma": 87.57}, "sites": [["Mn", "1a", 0, 0, 0], ["Mn", "1a", -0.0071, 0.9965, 0.5018], ["Mn", "1a", 0.3988, 0.8366, 0.192], ["Mn", "1a", 0.6258, 0.2386, 0.0357], ["Mn", "1a", 0.6326, 0.2327, 0.5319], ["Mn", "1a", 0.6766, 0.9033, 0.8108], ["Mn", "1a", 0.6655, 0.9027, 0.4218], ["Mn", "1a", 0.7631, 0.6067, 0.1466], ["Mn", "1a", 0.7702, 0.6025, 0.6658], ["Te", "1a", 0.027, 0.7352, 0.8135], ["Te", "1a", 0.0206, 0.7267, 0.31], ["Te", "1a", 0.3772, 0.1127, 0.8798], ["Te", "1a", 0.3714, 0.1104, 0.3775], ["Te", "1a", 0.4776, 0.5775, 0.9802], ["Te", "1a", 0.4902, 0.575, 0.484], ["Te", "1a", 0.9114, 0.2618, 0.7091], ["Te", "1a", 0.9099, 0.2607, 0.2037]], "relaxed_in": "r²SCAN+rVV10", "before_relaxation": {"source": "a guess, made by putting other elements into another crystal's structure, and relaxing or resizing it with learned potentials", "space_group": "P1", "cell": {"a": 7.611, "b": 7.673, "c": 8.322, "alpha": 74.2, "beta": 74.18, "gamma": 86.87}, "sites": [["Mn", "1a", 0, 0, 0], ["Mn", "1a", 0.0006, 0.9982, 0.5069], ["Mn", "1a", 0.4131, 0.8343, 0.1914], ["Mn", "1a", 0.6144, 0.2219, 0.045], ["Mn", "1a", 0.6195, 0.2186, 0.5411], ["Mn", "1a", 0.6924, 0.9114, 0.8411], ["Mn", "1a", 0.7002, 0.9173, 0.356], ["Mn", "1a", 0.7741, 0.6142, 0.1509], ["Mn", "1a", 0.7805, 0.6198, 0.6576], ["Te", "1a", 0.0324, 0.7331, 0.8144], ["Te", "1a", 0.0375, 0.7283, 0.3112], ["Te", "1a", 0.3738, 0.1097, 0.8832], ["Te", "1a", 0.3738, 0.1118, 0.3795], ["Te", "1a", 0.5003, 0.5812, 0.9803], ["Te", "1a", 0.5126, 0.5847, 0.4809], ["Te", "1a", 0.894, 0.255, 0.717], ["Te", "1a", 0.9026, 0.2518, 0.2132]]}}, "values": {"formation_energy_eV_per_atom": -0.414, "energy_above_hull_meV_per_atom": 120, "cohesive_energy_eV_per_atom": 3.43, "band_gap_eV": 0.15, "gap_is_direct": false, "least_direct_gap_eV": 0.2, "density_g_per_cm3": 6.01, "volume_Å3_per_atom": 24.65, "magnetic_order": "antiferromagnetic", "kind_of_order_is_decided_in_this_method": true, "net_moment_μB_per_formula_unit": 0.0, "formation_energy_with_spin_orbit_eV_per_atom": -0.406, "band_gap_with_spin_orbit_eV": 0.13, "dimensions_of_bonding": 3, "is_polar": true, "nearest_neighbours_Å": {"Mn–Te": 2.68}, "neighbours": {"Mn1": "5 Te at 2.76 to 2.86 Å and 3 Mn (1 at 3.22, 1 at 3.31 and 1 at 3.35 Å)", "Mn2": "5 Te at 2.77 to 2.90 Å and 3 Mn (1 at 2.82, 1 at 2.84 and 1 at 3.13 Å)", "Mn3": "5 Te at 2.76 to 2.89 Å and 4 Mn at 3.10 to 3.33 Å", "Mn4 and Mn8": "5 Te at 2.75 to 2.88 Å and 6 Mn at 3.13 to 3.55 Å", "Mn5": "5 Te at 2.75 to 2.86 Å and 3 Mn (1 at 2.88, 1 at 2.97 and 1 at 3.13 Å)", "Mn6": "4 Te at 2.69 to 3.10 Å and 7 Mn at 2.83 to 3.35 Å", "Mn7": "4 Te at 2.68 to 3.15 Å and 5 Mn at 2.82 to 3.18 Å", "Mn9": "5 Te at 2.74 to 2.87 Å and 4 Mn (2 at 2.83, 1 at 3.26 and 1 at 3.44 Å)", "Te1, Te4, Te5 and Te6": "5 Mn at 2.68 to 2.89 Å", "Te2": "6 Mn at 2.76 to 2.91 Å", "Te3": "5 Mn at 2.69 to 2.86 Å", "Te7 and Te8": "6 Mn at 2.74 to 3.15 Å"}, "lowest_mixture_of_other_formulas": [{"formula": "MnTe", "space_group": "P4/nmm", "share_of_atoms": 0.941, "formation_energy_eV_per_atom": -0.568, "structure_is_from": "our own calculations"}, {"formula": "Mn", "share_of_atoms": 0.059}], "energy_above_that_mixture_meV_per_atom": 120}, "notes_on_the_results": {"notes": ["The crystal's relaxation moved far from the starting structure.", "Through its 4 to 5 Te, each Mn shares edges with 6 to 8 Mn, and corners with 3 to 9 Mn (Mn–Te–Mn 124 to 136°).", "Started from a learned potential's guess instead, DFT relaxes the crystal into another form, which isn't clearly lower.", "The MnTe in the mixture lies 12 meV per atom below its usual form, which is in space group P6_3/mmc (COD 1537607).", "Another structure of this formula, one built by analogy with a form of V₉Te₈, in space group P1 too but with its atoms arranged differently, lies 8 meV per atom above the crystal.", "Spin–orbit coupling changes the gap by at most a third, and on average narrows the direct gaps by under a third of the least one, so the bands are taken not to be inverted by it. Its band edges weren't searched for again with spin–orbit coupling, so its gap with that may be too wide.", "Calculated moments can open a gap as narrow as this crystal's in one that is really a metal, as r²SCAN's do in TaSe₂, though a real gap may also be wider."], "on_the_method": {"known_error": "On compounds with a large volume per atom in our tests, it missed measured formation enthalpies by 0.06 eV per atom and volumes by 1.7% on average. Its competing phases and elements may have used any of our builds. Put on one zero, their energies agreed within 0.13 meV per atom in nine of ten, but about one magnetic run in fifty ended in another state."}}, "run_times": {"relaxation_and_ground_state": ["The learned potential PET-OMat, first guess at the structure, which DFT may not use (17 atoms): 12 s on 4 vCPUs (AMD EPYC).", "r²SCAN+rVV10 single point, 144 runs (spin-polarised): from 18 s (17 atoms, 18 k-points) to 4.3 min (34 atoms, 144 k-points) on 16 vCPUs, summing to 2.6 h.", "r²SCAN+rVV10 relaxation, 12 runs (spin-polarised): from 67 s (17 atoms, 36 k-points, 8 steps) to 3.6 min (34 atoms, 30 k-points, 7 steps) on 16 vCPUs (AMD EPYC), summing to 28 min.", "r²SCAN+rVV10 single point with band energies, 3 runs (34 atoms, spin-polarised): from 37 s (18 k-points, bands at 11 k-points) to 6.8 min (120 k-points, bands at 108 k-points) on 16 vCPUs (AMD EPYC), summing to 11 min.", "r²SCAN+rVV10+SOC single point with band energies (34 atoms, 18 k-points, bands at 11 k-points): 2.5 min on 16 vCPUs (AMD EPYC).", "Together these used 53 vCPU-hours."]}}